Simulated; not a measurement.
{"formula": "K2MgB4N4H20", "space_group": "I4_1/a", "property": "lattice thermal conductivity", "of": {"temperature_K": 300}, "method": {"name": "the phonons' Boltzmann equation by relaxation times, with three-phonon and isotope scattering, and wave-like tunnelling between branches, on forces from r²SCAN", "program": "The DFT code and phono3py 4.13, with our own scripts for the force constants", "known_error": "In our tests near 300 K, some in PBEsol, crystals that were too anharmonic for this method or had imaginary modes came out at 0.3 to 4 times the measured value."}, "notes": ["Hydrogen's zero-point motion is large, and its effect on the force constants is left out.", "The remaining notes are on the crystal's structure and ground state.", "The gap in r²SCAN is typically 20 to 30% too narrow, by our tests."], "caution": "Some of these results are doubtful; see the notes after them.", "structure": {"origin_choice": 2, "cell": {"a": 9.523, "c": 13.433}, "sites": [["K", "8c", 0, 0, 0], ["Mg", "4b", 0, 0.25, 0.625], ["B", "16f", 0.0217, -0.0092, 0.7545], ["N", "16f", 0.1114, 0.1211, 0.7217], ["H", "16f", -0.0072, 0.0906, 0.316], ["H", "16f", 0.076, 0.4257, 0.1765], ["H", "16f", 0.0717, 0.3872, 0.4669], ["H", "16f", 0.095, 0.4704, 0.7822], ["H", "16f", 0.1596, 0.4557, 0.5564]], "relaxed_in": "r²SCAN", "starting_structure": "a measured one from the Crystallography Open Database"}, "values": {"conductivity_W_per_m_K": null}, "ground_state": {"method": "r²SCAN", "program": "dft", "energy_above_hull_meV_per_atom": 34, "magnetic_order": "none"}, "notes_on_the_results": {"notes": ["The conductivity isn't settled, since the fitted force constants give imaginary phonons, among them one of 18i cm⁻¹ at Γ, with 35% of its kinetic energy on K, 25% on N, 22% on B and 18% on H, so the crystal may be unstable at 0 K in this method, though the error from the fit or the k-points can be as large in a soft mode.", "With the imaginary modes simply left out, phono3py gives 4.1 W/(m K) at 300 K, as a mean over directions, with principal values from 3.6 to 5.0. That is by relaxation times and tunnelling, and without four-phonon scattering. It may be far off, and counts as no value. In our test in DFT, five real crystals with modes of up to 110i cm⁻¹ came out at 0.3 to 1.9 times their measured conductivities.", "Its harmonic spectrum, by frozen waves, leaves it unsettled whether any mode is imaginary. The lowest came out at 22i cm⁻¹ at Γ."]}, "run_times": {"this_property": ["Drawing of randomly displaced supercells: 9 s on 4 vCPUs (Intel Xeon).", "r²SCAN single point, 30 runs: from 14 s (186 atoms, 2 k-points) to 2.3 min (186 atoms, 4 k-points) on 4 vCPUs, summing to 27 min.", "r²SCAN single point, 9 runs: from 11 s (186 atoms, 4 k-points) to 1.7 min (310 atoms, 4 k-points) on 16 vCPUs, summing to 4.9 min.", "r²SCAN single point (248 atoms, 2 k-points): 3 s on one H100 GPU.", "r²SCAN DFPT permittivity and Born charges with their ground state (62 atoms, 16 k-points, further k-points of its own for the field's response): 66 s on 4 vCPUs (AMD EPYC).", "phono3py, harmonic phonons, after a fit of force constants to given forces (62 atoms, 150 q-points): 5.3 min on 16 vCPUs (Intel Xeon).", "phono3py, phonon Boltzmann transport by relaxation times with three-phonon scattering, after a fit of force constants to given forces (62 atoms, 150 q-points): 23 min on 16 vCPUs (AMD EPYC).", "Together these used 11 vCPU-hours and 3 s of an H100."]}}